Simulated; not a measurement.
{"formula": "KCuPuTe3", "space_group": "Cmcm", "property": "band gap", "method": {"name": "HSE06, without phonons or spin–orbit coupling", "program": "dft", "known_error": "In our tests HSE06 left no gap in two magnets that are measured to have one of about 1 eV or more."}, "notes": ["The calculation keeps the crystal's symmetry, so it could miss a gap that needs orbitals or charges to order, or atoms to pair.", "The remaining notes are on the crystal's structure and ground state.", "A partly filled 5f shell has several states in r²SCAN, and a calculation can end in one that is up to 0.1 eV per atom above the lowest, with another gap and another ranking of the magnetic orders.", "The ground state's band edges weren't searched for again with spin–orbit coupling, so its gap with that may be too wide. The ground state's two gaps alone don't show whether spin–orbit coupling has inverted the bands.", "r²SCAN+rVV10 can choose the wrong magnetic order, or give one to a crystal that really has none."], "caution": "Some of these results are doubtful; see the notes after them.", "structure": {"cell": {"a": 4.365, "b": 15.191, "c": 11.369}, "sites": [["K", "4c", 0, 0.2518, 0.25], ["Cu", "4c", 0, 0.5325, 0.25], ["Pu", "4a", 0, 0, 0], ["Te", "4c", 0, 0.9317, 0.25], ["Te", "8f", 0, 0.3682, 0.564]], "relaxed_in": "r²SCAN+rVV10", "starting_structure": "a calculated one from the Open Quantum Materials Database"}, "values": {"band_gap_eV": 0.0}, "ground_state": {"method": "r²SCAN+rVV10", "program": "dft", "energy_above_hull_meV_per_atom": 7, "band_gap_eV": 0.15, "band_gap_with_spin_orbit_eV": 0.12, "magnetic_order": "antiferromagnetic"}, "notes_on_the_results": {"notes": ["HSE06 closes the semilocal gap, though in our runs on magnetic salts it nearly always widened so narrow a gap, so its electrons may have settled in another state.", "HSE06's state is the lower of two that were found with the d or f orbitals filled differently, by 1 meV per atom.", "The remaining notes are on the crystal's structure and ground state.", "The ground state's moments on plutonium are the spins alone, without the orbital moments that spin–orbit coupling brings. The real moments on plutonium, and their order, may be quite different, or they may vanish."]}, "run_times": {"this_property": ["HSE06 single point with band energies, 3 runs (24 atoms, 12 k-points, bands at 8 k-points, spin-polarised): 41 min to 2.2 h each on 32 vCPUs, summing to 3.7 h.", "PBEsol+U single point, 3 runs (24 atoms, 4 k-points, spin-polarised): 47 s to 2.7 min each on 4 vCPUs (Intel Xeon), summing to 4.6 min.", "PBEsol+U search for the lowest filling of the orbitals (24 atoms, 4 k-points, spin-polarised, light settings): 11 min on 16 vCPUs (Intel Xeon).", "HSE06 single point with band energies, with its SCF unconverged, 2 runs (24 atoms, 12 k-points, bands at 8 k-points, spin-polarised): 8.6 to 9.3 min each on 32 vCPUs.", "Together these used 131 vCPU-hours."]}}